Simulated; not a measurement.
{"formula": "Cs3HSe2O8", "space_group": "C2/c", "property": "refractive index and optical absorption", "method": {"name": "r²SCAN by independent particles, moved to HSE06's gap, without excitons, local fields, phonons or spin–orbit coupling", "program": "dft", "known_error": "In our tests on 54 crystals with direct gaps over 1.2 eV, it missed the refractive index measured below the gap by 3% on average, while Abbe numbers were about a quarter too high, and absorption near the edge was often only half the measured."}, "notes": ["The onsets share the error of HSE06's gap. In our tests on 19 crystals other than halides to which it gave over 6 eV, HSE06 missed the measured gap, mostly an edge of absorption, by 0.65 eV on average, and was usually too narrow.", "The remaining notes are on the crystal's structure and ground state.", "The gap in r²SCAN is typically 20 to 30% too narrow, by our tests."], "values": {"refractive_index_at_long_wavelengths": 1.62, "electronic_permittivity": 2.62, "refractive_index_at_589_nm": 1.63, "refractive_index_at_589_nm_by_polarisation": {"perpendicular to the bc plane": 1.61, "along c": 1.64, "along b": 1.65}, "birefringence_at_long_wavelengths": 0.041, "birefringence_at_589_nm": 0.043, "abbe_number": 59, "onset_of_direct_absorption_at_1_per_μm_eV": 6.83, "onset_above_band_gap_eV": 0.74, "onset_of_direct_absorption_at_10_per_μm_eV": 7.2, "direct_absorption_at_589_nm_per_μm": 0, "efficiency_of_an_ideal_solar_cell_0.5_μm_thick_by_direct_absorption_percent": 0.0}, "structure": {"cell": {"a": 16.083, "b": 6.425, "c": 10.975, "beta": 102.67}, "sites": [["Cs", "4e", 0, 0.2515, 0.25], ["Cs", "8f", 0.1903, 0.2784, 0.6526], ["H", "4a", 0, 0, 0], ["Se", "8f", 0.1161, 0.2129, 0.9663], ["O", "8f", 0.0098, 0.1623, 0.9484], ["O", "8f", 0.1243, 0.4329, 0.8958], ["O", "8f", 0.1552, 0.2265, 0.1172], ["O", "8f", 0.156, 0.0166, 0.903]], "relaxed_in": "r²SCAN", "starting_structure": "a calculated one from the Materials Project"}, "ground_state": {"method": "r²SCAN", "program": "dft", "energy_above_hull_meV_per_atom": 0, "magnetic_order": "none"}, "notes_on_the_results": {"notes": ["Every transition is moved up by 1.24 eV, which makes the least direct gap 6.09 eV, as in HSE06. That is also its band gap.", "The transition across r²SCAN's least direct gap, at Γ, is forbidden or nearly so: its Kane energy 2|p|²/m is under 0.01 eV. The first transition at that point whose mean Kane energy is 1 eV or more lies 0.76 eV higher.", "Direct absorption that is under 1 per μm, but can still matter in a thick piece, begins at the least direct gap of 6.09 eV.", "Some polarisation reaches 1 per μm at 6.73 eV, and at 6.88 eV all of them do, a spread of 0.14 eV. The first polarisation lies nearly perpendicular to the ab plane and the last along b, 90° apart.", "Up to 13 eV, the mean ε₂, smoothed by 0.1 eV, has peaks of 2.9 at 8.2 eV, 2.4 at 9.5 eV and 2.9 at 11.6 eV."]}, "run_times": {"this_property": ["HSE06 single point with band energies (28 atoms, 15 k-points, bands at 6 k-points): 32 s on 16 vCPUs (AMD EPYC).", "r²SCAN single point with independent-particle optics (28 atoms, 36 k-points, 215 bands, k·p interpolation between the k-points): 38 s on 16 vCPUs (AMD EPYC).", "r²SCAN single point with independent-particle optics (28 atoms, 36 k-points, 1 k-point for the optics, 63 empty bands): 16 s on 16 vCPUs (AMD EPYC).", "Together these used 23 vCPU-minutes."]}}